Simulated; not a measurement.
{"formula": "CrF5", "space_group": "P2_12_12_1", "property": "altermagnetism and spin splitting", "method": {"name": "r²SCAN+U+rVV10 (U = 1 eV on Cr)", "program": "dft", "known_error": "Its classing of a given order agreed with a second analysis for all 137 antiferromagnets in our tests, and r²SCAN overstated the largest splitting by 40% in the one metal that we set against photoemission (Yang et al., arXiv:2405.12575)."}, "notes": ["In the calculated order, spins are opposed in all of the Cr–Cr pairs at 3.71 Å and in none at 5.05 Å. The real crystal's pattern can be another.", "The splittings leave out spin–orbit coupling, and are between each band and the same band of the other spin at its k-point. A mean splitting is over a mesh of 251 k-points that is skewed to keep off the planes where symmetry allows no splitting. Bands are paired in order of energy, which understates a splitting where they cross.", "The remaining notes are on the crystal's structure and ground state.", "In our tests on five chlorides and bromides, the gap in r²SCAN with a U was up to 1.5 eV too narrow. We have tested no fluoride, whose gap may be several eV too narrow.", "r²SCAN+U+rVV10 can choose the wrong magnetic order, or give one to a crystal that really has none."], "structure": {"cell": {"a": 5.052, "b": 5.097, "c": 12.605}, "sites": [["Cr", "4a", 0.2071, 0.1402, 0.4021], ["F", "4a", 0.0208, 0.347, 0.5095], ["F", "4a", 0.0725, 0.631, 0.1744], ["F", "4a", 0.1155, 0.0365, 0.8119], ["F", "4a", 0.1235, 0.8845, 0.4817], ["F", "4a", 0.1943, 0.558, 0.862]], "relaxed_in": "r²SCAN+U+rVV10 (U = 1 eV on Cr)", "starting_structure": "a guess, made by putting other elements into another crystal's structure, and relaxing or resizing it with learned potentials"}, "values": {"is_altermagnet": true, "largest_spin_moment_within_a_sphere_μB": 0.84, "wave_type": "d", "mean_splitting_in_the_top_1_eV_of_filled_states_eV": 0.0, "mean_splitting_in_the_bottom_1_eV_of_empty_states_eV": 0.0, "largest_splitting_in_those_filled_states_eV": 0.001, "is_clearly_below_other_sorts_of_order": true, "best_other_order_less_best_altermagnet_meV_per_magnetic_atom": 0.7}, "ground_state": {"method": "r²SCAN+U+rVV10", "program": "dft", "energy_above_hull_meV_per_atom": 9, "magnetic_order": "antiferromagnetic"}, "notes_on_the_results": {"notes": ["It is an altermagnet, of d-wave type. No translation or inversion takes one spin's atoms to the other's, but a twofold screw rotation does. So the two spins' bands are split, with a sign that changes across two surfaces through Γ. Of the orders that were searched, the best that isn't an altermagnet lies 0.7 meV per Cr higher. That compares the best order of each sort on the structure and k-points of the search's rougher runs, and so leaves out what each gains by relaxing. An order that alternates from cell to cell is no altermagnet. For each of the 7 distinct ways to double the cell, the one that is most like this order was also run, with no atom moved from this order's own relaxed structure. The lowest of those, which alternates across the (010) planes, lies 0.7 meV per Cr higher. The energy that is given for the best other order counts the lowest of the doubled cells too.", "The remaining notes are on the crystal's structure and ground state.", "The crystal lies 9 meV per atom above another structure of this formula, one from the Materials Project in space group Pbcm."]}, "run_times": {"this_property": ["r²SCAN+U+rVV10 single point with band energies (24 atoms, 144 k-points, bands at 125 k-points, spin-polarised): 77 s on 16 vCPUs (AMD EPYC).", "r²SCAN+U+rVV10 single point, 8 runs (spin-polarised): from 27 s (24 atoms, 64 k-points) to 75 s (48 atoms, 32 k-points) on 16 vCPUs (AMD EPYC), summing to 6.6 min.", "Together these used 2.1 vCPU-hours."]}}